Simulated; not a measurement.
{"formula": "W3Fe3N", "space_group": "Fd-3m", "property": "dilute substitutional solute", "of": {"solute": "Ag"}, "method": {"name": "r²SCAN supercell, relaxed in a fixed cell and corrected for its strain", "program": "dft", "known_error": "In pure non-magnetic metals, plain r²SCAN missed 22 measured heats of solution by 0.13 eV on average and up to 0.5, 32 changes of volume by 0.6 Å³ and up to 3.8, with transition metals' the worst, and 18 bindings with a vacancy by 0.07 eV and up to 0.2, and all three heats at saturation were 0.3 to 0.7 eV too high; no compound was checked; no magnet was checked in this functional."}, "notes": ["One atom of Ag took the place of one of W or Fe or N in a ferromagnetic supercell of 112 atoms that repeats every 11.1 Å, and the atoms were relaxed in the fixed cell. Each of four unlike sites was calculated.", "An element's sites are numbered in the order in which the structure lists them.", "The values leave out spin–orbit coupling.", "The remaining notes are on the crystal's structure and ground state.", "r²SCAN can give a metal moments that are too large, or that the real one lacks, and can choose the wrong order.", "r²SCAN puts the magnetic metals Cr, Fe and Co too low in energy beside many of their compounds, so this crystal's energy above the hull may be too high."], "caution": "Some of these results are doubtful; see the notes after them.", "structure": {"origin_choice": 2, "cell": {"a": 11.128}, "sites": [["W", "48f", 0.4282, 0.125, 0.125], ["Fe", "16c", 0, 0, 0], ["Fe", "32e", 0.2069, 0.2069, 0.2069], ["N", "16d", 0.5, 0.5, 0.5]], "relaxed_in": "r²SCAN", "starting_structure": "a calculated one from the Materials Project"}, "values": {"replaces": "W", "heat_of_solution_from_its_element_eV": 1.64, "chemical_potential_of_the_replaced_atom_for_that_heat_from_its_element_eV": 0.0, "heat_of_solution_at_saturation_eV": 1.64, "change_of_volume_Å3_per_solute_atom": 2.9}, "ground_state": {"method": "r²SCAN", "program": "dft", "energy_above_hull_meV_per_atom": 92, "magnetic_order": "ferromagnetic"}, "notes_on_the_results": {"notes": ["Its heat of solution on W is 1.64 eV, counted from fcc Ag (space group Fm-3m). By these energies the host lies above a mixture of other phases, and so can't grow in equilibrium. The conditions that those would set stand in for its growth, with a chemical potential, counted from the element at 0 K, of 0.00 eV for W. Those conditions are richer in its gas than 1 bar at 1000 K, so that limit isn't kept here. The heat would be 2.08 eV on Fe2, 2.23 eV on Fe1 and 5.27 eV on N. None of the compounds of Ag that were calculated would form first in that growth, so the heat at saturation is the same. The higher the heat at saturation, the less dissolves. The host lies 92 meV per atom above its competing phases of other formulas, and is taken as level with them for the chemical potentials, which is a convention: setting them by the host and some of those phases could move a heat by many times that much.", "With the Ag on W, relaxing moves the nearest atoms: 2 N by 0.21 Å outwards. The Ag ends 0.14 Å off the site, and as nearest neighbours has 2 N at 2.39 Å and 6 Fe at 2.66 to 2.70 Å. By the cell's stress and the host's bulk modulus, each atom of Ag would swell the crystal by 2.9 Å³, or 23% of a mean atom's volume. The Ag has next to no moment. It changes the crystal's net moment by −1.21 μB.", "On Fe2 the Ag would change the volume by +4.4 Å³, and has 6 Fe at 2.49 to 2.65 Å and 6 W at 2.70 to 2.85 Å. On Fe1 it would change the volume by +6.6 Å³, and has 6 Fe at 2.49 Å and 6 W at 2.83 Å. On N it would change the volume by +13.1 Å³, ends 1.35 Å off the site, and has 6 W at 2.41 to 2.86 Å.", "No site between the atoms was calculated. Each cell was relaxed again after the Ag had been pushed 0.3 Å off its place, so that no symmetry could hold it. That lowered the cell's energy by 2.17 eV for the lone Ag on N, and the results above are for that form. A lower form may still have been missed. Zero-point motion and the entropy of vibrations are left out."]}, "run_times": {"this_property": ["Choice of a supercell, 2 runs: 1 to 2 s each on 16 vCPUs.", "r²SCAN single point (28 atoms, 432 k-points, spin-polarised): 1.8 min on 4 vCPUs (Intel Xeon Platinum 8488C).", "r²SCAN single point, 16 runs (spin-polarised): from 13 s (28 atoms, 432 k-points) to 13 min (112 atoms, 108 k-points) on 16 vCPUs, summing to 67 min.", "r²SCAN single point (112 atoms, 108 k-points, spin-polarised): 8.1 min on 32 vCPUs (AMD EPYC).", "r²SCAN relaxation in a fixed cell, 13 runs (112 atoms, 3×3×3 k-mesh, spin-polarised): from 67 s (4 steps) to 22 min (6 steps) on 16 vCPUs, summing to 92 min.", "Together these used 47 vCPU-hours.", "Its runs, timed or not, include those on the perfect crystal, but not any shared ones behind its elements' energies and its competing phases."]}}